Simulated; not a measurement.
{"formula": "DyPtSb", "space_group": "F-43m", "property": "point defect", "of": {"defect": "Te on Sb's site"}, "method": {"name": "HSE06 supercell at one k-point, with the atoms held where r²SCAN left them after a search in PBEsol, and corrected for its size", "program": "VASP 6.6.1, with our DFT code for the band gap and the permittivities, and pydefect 0.10.1 for the correction"}, "notes": ["Only the nearest neighbours are listed, so longer bonds may be left out.", "A shallow level's depth isn't the hybrid's own, since the model takes its mass and permittivity from the study in r²SCAN.", "The remaining notes are on the crystal's structure and ground state.", "Dy is calculated as trivalent, with its 4f electrons held in the core, so their moment and levels are left out. Its PAW file is pslibrary's, regenerated with an added f projector that was set by agreement with VASP.", "The ground state's band edges weren't searched for again with spin–orbit coupling, so its gap with that may be too wide. The ground state's two gaps alone don't show whether spin–orbit coupling has inverted the bands.", "With spin–orbit coupling a gap in r²SCAN is usually too narrow, unless the bands are inverted, so it needn't be nearer the real one than the gap without.", "The ground state's values with spin–orbit coupling are our DFT code's without it, plus the changes that VASP finds in r²SCAN, since our DFT code can't add it with our PAW files that hold 4f electrons in the core."], "caution": "Some of these results are doubtful; see the notes after them.", "values": {"host_band_gap_eV": 0.77, "stable_charges": [1, 0], "transition_levels": [{"charges": "+1/0", "above_valence_band_eV": 0.77, "below_conduction_band_eV": 0.0, "kind": "shallow donor"}]}, "structure": {"cell": {"a": 6.568}, "sites": [["Dy", "4a", 0, 0, 0], ["Pt", "4c", 0.25, 0.25, 0.25], ["Sb", "4b", 0.5, 0.5, 0.5]], "relaxed_in": "r²SCAN", "starting_structure": "a calculated one from the Materials Project"}, "ground_state": {"method": "r²SCAN", "program": "our DFT code", "energy_above_hull_meV_per_atom": 0, "magnetic_order_without_4f_moments": "none"}, "notes_on_the_results": {"notes": ["Charges from +1 to −1 were calculated, in a supercell of 48 atoms whose images lie 11.4 Å apart. There, at one mean-value k-point, away from Γ, VASP relaxed ten defect structures with PBEsol, and then, with r²SCAN, the best at each charge that the defect held. A relaxation stops, often at its first step in the second functional, once it is predicted to gain under 4 meV more in the first or 8 meV in the second, and that gain is counted. One that runs out of steps may have up to 50 meV left. The size correction (after Kumagai and Oba) uses a static permittivity of 19.4. Across a direct gap of only 0.44 eV that permittivity may be too large, and so the correction too small.", "VASP then ran HSE06 on two of the defect's structures and on the perfect cell, with the atoms held. Those are the states that were stable in r²SCAN or might become so, and the hybrid hasn't tested any other charge. The valence-band top is the perfect cell's highest level, moved by r²SCAN's step from its k-point to the true top, and the gap of 0.8 eV is HSE06's by our DFT code. These values leave out spin–orbit coupling, which narrows the ground state's gap by 0.24 eV. The 4f electrons of Dy are held in the core, so any band edge, level or trapping that they would bring is left out.", "As the Fermi level rises through the gap, the defect's charge goes from +1 to 0. (+1/0) is shallow: no deeper state of its electron was found, and a hydrogen-like model with a calculated band mass of 0.096 free-electron masses binds it by under 0.01 eV. No negative state was found to be stable in the gap.", "Counting from the valence-band top, the study from r²SCAN's energies, in the same gap, has (+1/0) shallow, under 0.01 eV from the conduction-band bottom by a hydrogen-like model.", "At a charge of +1, it has 4 Pt at 2.89 Å and 6 Dy at 3.30 Å, where Sb had 4 Pt at 2.84 Å and 6 Dy at 3.28 Å.", "In HSE06 some of the charge is in a band at a charge of 0, so that state is left out.", "This method can miss carriers that trap themselves on low-spin Co in its oxides, so it may miss one on Pt here, and a shallow level may in truth be deep. At a charge of −1 the extra electrons spread widely from each of the search's usual starting structures that settled in PBEsol, whose conduction band lies too low. So four distorted starting structures were relaxed again at a k-point where that band lies 0.45 eV higher. None gave a settled structure with those electrons localised in the gap. A DX centre isn't ruled out.", "These further numbers aren't settled. A state at a charge of 0 isn't counted, since some of the charge is in a band. If it is counted, then by HSE06's own states, at +1 and 0, (+1/0) lies 0.03 eV below the conduction-band bottom. The energy of so spread an electron depends on the cell. At its one k-point, the perfect crystal's lowest empty level lies 0.22 eV above the conduction-band bottom, and the electron gains up to 0.12 eV by exchange with itself.", "The remaining notes are on the crystal's structure and ground state.", "Without spin–orbit coupling, a narrow gap in r²SCAN of a compound of Sb, Te, Hg or Tl can be too wide as well as too narrow."], "on_the_method": {"known_error": "Twenty donors' levels were 0.13 eV from measured ones on average, but the eight deeper than 0.1 eV were 0.3 off and the worst 1.2."}}, "run_times": {"this_property": ["Our DFT code, r²SCAN single point (3 atoms, 5×5×5 k-mesh): 4 s on 4 vCPUs (AMD EPYC).", "Our DFT code, HSE06 single point (3 atoms, 6×6×6 k-mesh): 10 s on 16 vCPUs (AMD EPYC).", "Our DFT code, r²SCAN single point with band energies (3 atoms, 7×7×7 k-mesh, bands at 4 k-points): 5 s on 4 vCPUs (AMD EPYC).", "Our DFT code, r²SCAN DFPT Γ-point phonons, permittivity and Born charges with their ground state (3 atoms, 8×8×8 k-mesh, 10×10×10 non-uniform k-mesh for the field's response in a reduced basis): 2.3 min on 4 vCPUs (AMD EPYC).", "pydefect, finite-size charge corrections, 10 runs: 2 to 3 s each on 4 vCPUs (AMD EPYC), summing to 22 s.", "Its runs, timed or not, include those on the perfect crystal, and the semilocal search for the defect's structures."]}}